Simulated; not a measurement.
{"pair": "Ar–Ge", "atomic_numbers": [18, 32], "series": ["Short-range repulsion between Ar and another atom", "Short-range repulsion between Ge and another atom"], "about": "The energy of two neutral atoms as they're pushed together, over that of the separate atoms in the same method. It sets how an ion scatters and slows in plasma etching, sputtering and implantation. Each value is that of the lowest electronic state found with the nuclei at rest. A real collision can be too fast to stay in that state, and can eject electrons, and in a solid the neighbours change the last few eV.", "method": "All-electron calculations in PySCF, spin-unrestricted, with scalar relativity (spin-free X2C), Gaussian nuclei, density fitting and no spin–orbit coupling. The basis is Dyall's uncontracted all-electron triple-zeta one, to which we added even-tempered diffuse functions, and d and f functions in its gaps. It has no counterpoise correction. Of the functionals, r²SCAN is the main one, and only ωB97M-V has a term for dispersion.", "search": "At each distance r²SCAN searched the spins and the numbers of filled σ, π, δ and φ orbitals, in the like double-zeta basis, with real orbitals and the symmetry C2v. It moved one electron at a time, tried the neighbouring distances' configurations and orbitals, and tried opposite spins on the two atoms. The other methods ranked up to twelve of its configurations within 2 eV of its lowest, in that basis. Its own lowest few and each of theirs were then run in the triple-zeta basis, where each method gives its lowest. They all start from r²SCAN's orbitals, so they can miss a state that it puts higher or lacks, as where Hartree–Fock would part the two spins further, or slide into another of the same symmetry. No solution's stability was tested, so one may be a saddle point, and too high. For each free atom, up to eight within 2 eV were run in every method. A d-block atom was also run from every high-spin filling of its s and d orbitals, and of their hybrids. Under about 100 eV, Hartree–Fock then made a like search of its own for the pair, and gives the lower of its two results. MP2 and CCSD(T) weren't run on that search's states.", "correlated_methods": "CCSD(T) is unrestricted MP2 in the triple-zeta basis, plus the difference between CCSD(T) and MP2 in the double-zeta one, without its highest empty orbitals. For the pair it's the lowest over the configurations that are lowest in r²SCAN, ωB97M-V or MP2. A run with an amplitude over 0.6 has broken down, and isn't counted, for the pair or for an atom. CCSD(T) also needs the same Hartree–Fock determinant in both bases. So under 100 eV it isn't given where a jump in the difference between their MP2 correlation energies suggests otherwise, as at about 0.2% of points. MP2 and CCSD(T) correlate the outer 22 of the 50 electrons, and are given only at distances where a gap still lies between those and the rest. In MP2 tests of four heavy pairs that freeze shallow shells, that raised the repulsion by up to 4% at 20 to 110 eV, and by up to 16% at a few eV.", "formulas": "ZBL, Kr–C and Molière aren't calculations of this pair. They're the general screened Coulomb formulas that simulators of sputtering and implantation use, with the last two on Firsov's screening length, as in SDTrimSP's manual (Mutzke et al., report IPP 2019-02).", "numerical_checks": "A sample of 89 pairs was searched again, about twice as widely. Atoms with open d shells are the hardest to search, and there is one such atom in 39 of those pairs, and two in 14. Of the sample's 1845 distances, the second search was over 0.05 eV lower at 5 (at worst by 0.08 eV, for Mg–La at 2.2 Å, or 4% of its energy of 2.11 eV), and the first at 4 (at worst by 0.12 eV, for Br–Zr at 2 Å, or 7.1% of its energy of -1.67 eV). At 24 test geometries of 12 pairs, a much finer grid, exact integrals on the same density, and dropping fewer nearly dependent functions each moved r²SCAN's repulsion by at most 0.004 eV, and at most 0.7%.", "lab_check": "This sort of pair hasn't been checked against measurements, which we have only for pairs of noble gases. Pairs of noble gases missed our check against 26 curves of 14 pairs, which were fitted to the scattering of fast beams between 1954 and 1974, and mostly come from one review (Leonas, Sov. Phys. Usp. 15, 266 (1973)). At the middles of those curves, from 0.4 to 78 eV, r²SCAN's closest approach is off by a mean 5.4% (the mark was 5%, the signed mean is +3.7% and the worst 13%), CCSD(T)'s by 5.4% and the ZBL formula's by 9.7%. In its changes between pairs, of a mean 0.61 Å, r²SCAN is off by 21% (the mark was a third), with the right sign in 219 of the 222 over 0.1 Å.", "free_atoms_in_r²SCAN": {"Ar": {"spin": 0, "highest_filled_level_eV": -10.71}, "Ge": {"spin": 2, "highest_filled_level_eV": -4.69}}, "energies_eV": [{"distance_Å": 0.2, "r²SCAN": 10732.1, "LDA": 10711.7, "PBE0": 10728.4, "ωB97M-V": 10733.9, "Hartree–Fock": 10743.4, "ZBL": 10482.7, "Kr–C": 10512.1, "Molière": 10192.2}, {"distance_Å": 0.25, "r²SCAN": 6582.9, "LDA": 6566.4, "PBE0": 6580.1, "ωB97M-V": 6584.5, "Hartree–Fock": 6591.9, "ZBL": 6485.8, "Kr–C": 6577.7, "Molière": 6503.9}, {"distance_Å": 0.3, "r²SCAN": 4251.2, "LDA": 4238.0, "PBE0": 4249.2, "ωB97M-V": 4252.7, "Hartree–Fock": 4257.6, "ZBL": 4245.9, "Kr–C": 4354.7, "Molière": 4431.0}, {"distance_Å": 0.35, "r²SCAN": 2892.2, "LDA": 2880.8, "PBE0": 2890.3, "ωB97M-V": 2893.3, "Hartree–Fock": 2897.3, "ZBL": 2898.2, "Kr–C": 3000.2, "Molière": 3160.3}, {"distance_Å": 0.4, "r²SCAN": 2062.3, "LDA": 2052.4, "PBE0": 2060.8, "ωB97M-V": 2063.4, "Hartree–Fock": 2067.3, "MP2": 2066.0, "CCSD(T)": 2065.9, "ZBL": 2044.1, "Kr–C": 2130.3, "Molière": 2329.4}, {"distance_Å": 0.45, "r²SCAN": 1520.8, "LDA": 1512.2, "PBE0": 1520.0, "ωB97M-V": 1522.4, "Hartree–Fock": 1527.1, "MP2": 1525.7, "CCSD(T)": 1525.8, "ZBL": 1480.2, "Kr–C": 1549.4, "Molière": 1758.6}, {"distance_Å": 0.5, "r²SCAN": 1121.4, "LDA": 1114.2, "PBE0": 1121.1, "ωB97M-V": 1123.1, "Hartree–Fock": 1127.4, "MP2": 1125.4, "CCSD(T)": 1125.8, "ZBL": 1095.3, "Kr–C": 1149.5, "Molière": 1351.7}, {"distance_Å": 0.6, "r²SCAN": 607.6, "LDA": 602.8, "PBE0": 607.4, "ωB97M-V": 608.8, "Hartree–Fock": 610.7, "MP2": 608.3, "CCSD(T)": 608.6, "ZBL": 631.3, "Kr–C": 663.9, "Molière": 829.4}, {"distance_Å": 0.7, "r²SCAN": 355.7, "LDA": 352.1, "PBE0": 355.8, "ωB97M-V": 356.9, "Hartree–Fock": 358.7, "MP2": 356.0, "CCSD(T)": 356.4, "ZBL": 383.3, "Kr–C": 403.2, "Molière": 526.8}, {"distance_Å": 0.8, "r²SCAN": 224.1, "LDA": 221.2, "PBE0": 224.4, "ωB97M-V": 225.3, "Hartree–Fock": 227.4, "MP2": 224.5, "CCSD(T)": 224.9, "ZBL": 241.9, "Kr–C": 254.6, "Molière": 342.5}, {"distance_Å": 0.9, "r²SCAN": 148.1, "LDA": 145.6, "PBE0": 148.4, "ωB97M-V": 149.1, "Hartree–Fock": 151.5, "MP2": 148.5, "CCSD(T)": 149.0, "ZBL": 157.2, "Kr–C": 165.6, "Molière": 226.4}, {"distance_Å": 1.0, "r²SCAN": 99.7, "LDA": 97.51, "PBE0": 100.0, "ωB97M-V": 100.7, "Hartree–Fock": 103.2, "MP2": 100.1, "CCSD(T)": 100.7, "ZBL": 104.7, "Kr–C": 110.2, "Molière": 151.6}, {"distance_Å": 1.1, "r²SCAN": 67.12, "LDA": 65.21, "PBE0": 67.44, "ωB97M-V": 67.99, "Hartree–Fock": 70.41, "MP2": 67.53, "CCSD(T)": 68.04, "ZBL": 71.15, "Kr–C": 74.66, "Molière": 102.6}, {"distance_Å": 1.2, "r²SCAN": 44.93, "LDA": 43.31, "PBE0": 45.23, "ωB97M-V": 45.7, "Hartree–Fock": 47.82, "MP2": 45.32, "CCSD(T)": 45.76, "ZBL": 49.21, "Kr–C": 51.3, "Molière": 70.0}, {"distance_Å": 1.3, "r²SCAN": 29.97, "LDA": 28.62, "PBE0": 30.24, "ωB97M-V": 30.63, "Hartree–Fock": 32.41, "MP2": 30.34, "CCSD(T)": 30.69, "ZBL": 34.58, "Kr–C": 35.65, "Molière": 48.1}, {"distance_Å": 1.4, "r²SCAN": 19.99, "LDA": 18.85, "PBE0": 20.23, "ωB97M-V": 20.56, "Hartree–Fock": 22.02, "MP2": 20.35, "CCSD(T)": 20.61, "ZBL": 24.66, "Kr–C": 25.0, "Molière": 33.24}, {"distance_Å": 1.5, "r²SCAN": 13.36, "LDA": 12.4, "PBE0": 13.57, "ωB97M-V": 13.85, "Hartree–Fock": 15.05, "MP2": 13.7, "CCSD(T)": 13.9, "ZBL": 17.82, "Kr–C": 17.66, "Molière": 23.1}, {"distance_Å": 1.6, "r²SCAN": 8.956, "LDA": 8.132, "PBE0": 9.136, "ωB97M-V": 9.373, "Hartree–Fock": 10.39, "MP2": 9.28, "CCSD(T)": 9.431, "ZBL": 13.04, "Kr–C": 12.54, "Molière": 16.12}, {"distance_Å": 1.8, "r²SCAN": 4.028, "LDA": 3.401, "PBE0": 4.171, "ωB97M-V": 4.349, "Hartree–Fock": 5.108, "MP2": 4.322, "CCSD(T)": 4.413, "ZBL": 7.214, "Kr–C": 6.424, "Molière": 7.938}, {"distance_Å": 2.0, "r²SCAN": 1.775, "LDA": 1.278, "PBE0": 1.886, "ωB97M-V": 2.018, "Hartree–Fock": 2.618, "MP2": 2.019, "CCSD(T)": 2.081, "ZBL": 4.149, "Kr–C": 3.338, "Molière": 3.959}, {"distance_Å": 2.2, "r²SCAN": 0.732, "LDA": 0.33, "PBE0": 0.814, "ωB97M-V": 0.905, "Hartree–Fock": 1.383, "MP2": 0.914, "CCSD(T)": 0.962, "ZBL": 2.463, "Kr–C": 1.754, "Molière": 1.994}, {"distance_Å": 2.4, "r²SCAN": 0.257, "LDA": -0.065, "PBE0": 0.315, "ωB97M-V": 0.369, "Hartree–Fock": 0.742, "MP2": 0.378, "CCSD(T)": 0.417, "ZBL": 1.501, "Kr–C": 0.93, "Molière": 1.013}, {"distance_Å": 2.6, "r²SCAN": 0.05, "LDA": -0.201, "PBE0": 0.092, "ωB97M-V": 0.117, "Hartree–Fock": 0.398, "MP2": 0.123, "CCSD(T)": 0.154, "ZBL": 0.933, "Kr–C": 0.496, "Molière": 0.518}, {"distance_Å": 2.8, "r²SCAN": -0.03, "LDA": -0.22, "PBE0": 0.001, "ωB97M-V": 0.006, "Hartree–Fock": 0.212, "MP2": 0.009, "CCSD(T)": 0.033, "ZBL": 0.59, "Kr–C": 0.267, "Molière": 0.266}], "closest_approach": {"about": "The turning point of a head-on collision with that energy in the centre-of-mass frame, by interpolating each method's energies.", "values": [{"energy_eV": 1, "distance_Å": {"r²SCAN": 2.132, "LDA": 2.044, "PBE0": 2.153, "ωB97M-V": 2.176, "Hartree–Fock": 2.304, "MP2": 2.178, "CCSD(T)": 2.19, "ZBL": 2.57, "Kr–C": 2.377, "Molière": 2.404}, "formulas'_errors_in_%_of_r²SCAN's_distance": {"ZBL": 20.6, "Kr–C": 11.5, "Molière": 12.7}, "of_the_methods_but_Hartree–Fock": {"spread_in_%_of_r²SCAN's_distance": 6.9, "against_ZBL": "all stop the atoms closer together"}}, {"energy_eV": 3, "distance_Å": {"r²SCAN": 1.873, "LDA": 1.827, "PBE0": 1.884, "ωB97M-V": 1.897, "Hartree–Fock": 1.958, "MP2": 1.896, "CCSD(T)": 1.903, "ZBL": 2.123, "Kr–C": 2.033, "Molière": 2.081}, "formulas'_errors_in_%_of_r²SCAN's_distance": {"ZBL": 13.4, "Kr–C": 8.5, "Molière": 11.1}, "of_the_methods_but_Hartree–Fock": {"spread_in_%_of_r²SCAN's_distance": 4.0, "against_ZBL": "all stop the atoms closer together"}}, {"energy_eV": 10, "distance_Å": {"r²SCAN": 1.573, "LDA": 1.551, "PBE0": 1.577, "ωB97M-V": 1.583, "Hartree–Fock": 1.61, "MP2": 1.581, "CCSD(T)": 1.585, "ZBL": 1.688, "Kr–C": 1.667, "Molière": 1.734}, "formulas'_errors_in_%_of_r²SCAN's_distance": {"ZBL": 7.3, "Kr–C": 6.0, "Molière": 10.3}, "of_the_methods_but_Hartree–Fock": {"spread_in_%_of_r²SCAN's_distance": 2.1, "against_ZBL": "all stop the atoms closer together"}}, {"energy_eV": 30, "distance_Å": {"r²SCAN": 1.3, "LDA": 1.289, "PBE0": 1.302, "ωB97M-V": 1.305, "Hartree–Fock": 1.32, "MP2": 1.303, "CCSD(T)": 1.306, "ZBL": 1.342, "Kr–C": 1.348, "Molière": 1.428}, "formulas'_errors_in_%_of_r²SCAN's_distance": {"ZBL": 3.2, "Kr–C": 3.7, "Molière": 9.9}, "of_the_methods_but_Hartree–Fock": {"spread_in_%_of_r²SCAN's_distance": 1.3, "against_ZBL": "all stop the atoms closer together"}}, {"energy_eV": 100, "distance_Å": {"r²SCAN": 0.999, "LDA": 0.994, "PBE0": 1.0, "ωB97M-V": 1.002, "Hartree–Fock": 1.008, "MP2": 1.0, "CCSD(T)": 1.002, "ZBL": 1.012, "Kr–C": 1.025, "Molière": 1.107}, "formulas'_errors_in_%_of_r²SCAN's_distance": {"ZBL": 1.2, "Kr–C": 2.5, "Molière": 10.7}, "of_the_methods_but_Hartree–Fock": {"spread_in_%_of_r²SCAN's_distance": 0.8, "against_ZBL": "all stop the atoms closer together"}}, {"energy_eV": 300, "distance_Å": {"r²SCAN": 0.735, "LDA": 0.733, "PBE0": 0.736, "ωB97M-V": 0.736, "Hartree–Fock": 0.738, "MP2": 0.736, "CCSD(T)": 0.736, "ZBL": 0.752, "Kr–C": 0.763, "Molière": 0.832}, "formulas'_errors_in_%_of_r²SCAN's_distance": {"ZBL": 2.3, "Kr–C": 3.8, "Molière": 13.1}, "of_the_methods_but_Hartree–Fock": {"spread_in_%_of_r²SCAN's_distance": 0.4, "against_ZBL": "all stop the atoms closer together"}}, {"energy_eV": 1000, "distance_Å": {"r²SCAN": 0.518, "LDA": 0.517, "PBE0": 0.518, "ωB97M-V": 0.519, "Hartree–Fock": 0.519, "MP2": 0.519, "CCSD(T)": 0.519, "ZBL": 0.516, "Kr–C": 0.524, "Molière": 0.561}, "formulas'_errors_in_%_of_r²SCAN's_distance": {"ZBL": -0.5, "Kr–C": 1.2, "Molière": 8.2}, "of_the_methods_but_Hartree–Fock": {"spread_in_%_of_r²SCAN's_distance": 0.3, "against_ZBL": "all stop the atoms farther apart"}}, {"energy_eV": 3000, "distance_Å": {"r²SCAN": 0.3449, "LDA": 0.3444, "PBE0": 0.3449, "ωB97M-V": 0.345, "Hartree–Fock": 0.3452, "ZBL": 0.3453, "Kr–C": 0.35, "Molière": 0.3582}, "formulas'_errors_in_%_of_r²SCAN's_distance": {"ZBL": 0.1, "Kr–C": 1.5, "Molière": 3.8}, "of_the_methods_but_Hartree–Fock": {"spread_in_%_of_r²SCAN's_distance": 0.2, "against_ZBL": "all stop the atoms closer together"}}]}, "momentum_transfer_cross_section": {"about": "The classical scattering integral of 1 − cos θ over the impact area, at that energy in the centre-of-mass frame, by our own quadrature. A calculated curve counts only where it's positive, so the pair's attraction is left out. The nuclear stopping is the energy that the moving atom loses to one at rest, integrated over the impact area, and so is that area times half its loss in a head-on collision. It's for the elements' mean masses, and leaves out electronic stopping.", "values": [{"energy_eV": 100, "area_Å²": {"r²SCAN": 3.73, "LDA": 3.69, "PBE0": 3.74, "ωB97M-V": 3.75, "Hartree–Fock": 3.81, "MP2": 3.74, "CCSD(T)": 3.75, "ZBL": 3.83, "Kr–C": 3.93, "Molière": 4.52}, "formulas'_errors_in_%_of_r²SCAN's_area": {"ZBL": 2.6, "Kr–C": 5.1, "Molière": 21.1}, "nuclear_stopping": {"Ar on Ge": {"energy_in_the_laboratory_eV": 155, "eV_Å²": {"r²SCAN": 265.0, "ZBL": 272.0}}, "Ge on Ar": {"energy_in_the_laboratory_eV": 282, "eV_Å²": {"r²SCAN": 482.0, "ZBL": 494.0}}}}, {"energy_eV": 300, "area_Å²": {"r²SCAN": 2.12, "LDA": 2.11, "PBE0": 2.12, "ωB97M-V": 2.13, "Hartree–Fock": 2.14, "MP2": 2.12, "CCSD(T)": 2.13, "ZBL": 2.19, "Kr–C": 2.26, "Molière": 2.67}, "formulas'_errors_in_%_of_r²SCAN's_area": {"ZBL": 3.2, "Kr–C": 6.3, "Molière": 25.8}, "nuclear_stopping": {"Ar on Ge": {"energy_in_the_laboratory_eV": 465, "eV_Å²": {"r²SCAN": 452.0, "ZBL": 466.0}}, "Ge on Ar": {"energy_in_the_laboratory_eV": 845, "eV_Å²": {"r²SCAN": 822.0, "ZBL": 848.0}}}}, {"energy_eV": 1000, "area_Å²": {"r²SCAN": 1.06, "LDA": 1.05, "PBE0": 1.06, "ωB97M-V": 1.06, "Hartree–Fock": 1.06, "MP2": 1.06, "CCSD(T)": 1.06, "ZBL": 1.08, "Kr–C": 1.11, "Molière": 1.31}, "formulas'_errors_in_%_of_r²SCAN's_area": {"ZBL": 2.0, "Kr–C": 5.4, "Molière": 23.5}, "nuclear_stopping": {"Ar on Ge": {"energy_in_the_laboratory_eV": 1550, "eV_Å²": {"r²SCAN": 750.0, "ZBL": 765.0}}, "Ge on Ar": {"energy_in_the_laboratory_eV": 2818, "eV_Å²": {"r²SCAN": 1360.0, "ZBL": 1390.0}}}}, {"energy_eV": 3000, "area_Å²": {"r²SCAN": 0.514, "LDA": 0.512, "PBE0": 0.513, "ωB97M-V": 0.514, "Hartree–Fock": 0.514, "ZBL": 0.509, "Kr–C": 0.526, "Molière": 0.578}, "formulas'_errors_in_%_of_r²SCAN's_area": {"ZBL": -0.8, "Kr–C": 2.4, "Molière": 12.5}, "nuclear_stopping": {"Ar on Ge": {"energy_in_the_laboratory_eV": 4650, "eV_Å²": {"r²SCAN": 1090.0, "ZBL": 1080.0}}, "Ge on Ar": {"energy_in_the_laboratory_eV": 8454, "eV_Å²": {"r²SCAN": 1990.0, "ZBL": 1970.0}}}}]}, "electronic_states": {"about": "In r²SCAN. The screening is the energy as a share of the bare nuclei's repulsion. The spin is the excess of electrons with one spin over those with the other, or 2S. Where S² is well over S(S + 1), the determinant mixes several spin states, and its spin needn't be the true ground state's. Other methods' spins are given where their lowest configuration's differs. A dipole is positive if the second atom's end is. The next configuration's energy is over the lowest's, and is given only where one that was run lies within 1 eV. It has to differ in its numbers of σ, π, δ or φ electrons, or of doubly filled orbitals.", "values": [{"distance_Å": 0.2, "screening": 0.259, "electrons": "21 σ, 22 π, 7 δ", "spin": 4, "S²": 6.01, "highest_filled_level_eV": -3.91, "dipole_D": -0.12, "starts_tried": 28}, {"distance_Å": 0.25, "screening": 0.198, "electrons": "21 σ, 24 π, 5 δ", "spin": 2, "S²": 2.0, "highest_filled_level_eV": -4.09, "dipole_D": -0.76, "starts_tried": 17}, {"distance_Å": 0.3, "screening": 0.154, "electrons": "21 σ, 24 π, 5 δ", "spin": 2, "S²": 2.0, "highest_filled_level_eV": -3.9, "dipole_D": -2.61, "spin_in_other_methods": {"ωB97M-V": 0}, "next_configuration_eV": 0.33, "starts_tried": 19}, {"distance_Å": 0.35, "screening": 0.122, "electrons": "22 σ, 24 π, 4 δ", "spin": 0, "S²": 0.0, "highest_filled_level_eV": -5.49, "dipole_D": -3.87, "starts_tried": 16}, {"distance_Å": 0.4, "screening": 0.0995, "electrons": "22 σ, 24 π, 4 δ", "spin": 0, "S²": 0.0, "highest_filled_level_eV": -4.59, "dipole_D": -5.32, "next_configuration_eV": 0.28, "starts_tried": 17}, {"distance_Å": 0.45, "screening": 0.0825, "electrons": "22 σ, 23 π, 5 δ", "spin": 2, "S²": 2.01, "highest_filled_level_eV": -3.11, "dipole_D": -4.53, "next_configuration_eV": 0.17, "starts_tried": 22}, {"distance_Å": 0.5, "screening": 0.0676, "electrons": "23 σ, 22 π, 5 δ", "spin": 4, "S²": 6.01, "highest_filled_level_eV": -2.99, "dipole_D": 0.86, "spin_in_other_methods": {"LDA": 2, "PBE0": 2, "ωB97M-V": 2}, "next_configuration_eV": 0.09, "starts_tried": 22}, {"distance_Å": 0.6, "screening": 0.044, "electrons": "24 σ, 22 π, 4 δ", "spin": 2, "S²": 2.01, "highest_filled_level_eV": -3.54, "dipole_D": -2.66, "starts_tried": 20}, {"distance_Å": 0.7, "screening": 0.03, "electrons": "24 σ, 22 π, 4 δ", "spin": 2, "S²": 2.01, "highest_filled_level_eV": -3.3, "dipole_D": -3.12, "starts_tried": 16}, {"distance_Å": 0.8, "screening": 0.0216, "electrons": "24 σ, 22 π, 4 δ", "spin": 2, "S²": 2.01, "highest_filled_level_eV": -3.29, "dipole_D": -3.4, "starts_tried": 15}, {"distance_Å": 0.9, "screening": 0.0161, "electrons": "24 σ, 22 π, 4 δ", "spin": 2, "S²": 2.01, "highest_filled_level_eV": -3.32, "dipole_D": -3.73, "starts_tried": 15}, {"distance_Å": 1.0, "screening": 0.012, "electrons": "24 σ, 22 π, 4 δ", "spin": 2, "S²": 2.01, "highest_filled_level_eV": -3.35, "dipole_D": -4.09, "starts_tried": 15}, {"distance_Å": 1.1, "screening": 0.0089, "electrons": "24 σ, 22 π, 4 δ", "spin": 2, "S²": 2.01, "highest_filled_level_eV": -3.39, "dipole_D": -4.41, "starts_tried": 13}, {"distance_Å": 1.2, "screening": 0.0065, "electrons": "24 σ, 22 π, 4 δ", "spin": 2, "S²": 2.01, "highest_filled_level_eV": -3.44, "dipole_D": -4.61, "starts_tried": 11}, {"distance_Å": 1.3, "screening": 0.0047, "electrons": "24 σ, 22 π, 4 δ", "spin": 2, "S²": 2.01, "highest_filled_level_eV": -3.51, "dipole_D": -4.7, "starts_tried": 10}, {"distance_Å": 1.4, "screening": 0.00337, "electrons": "24 σ, 22 π, 4 δ", "spin": 2, "S²": 2.01, "highest_filled_level_eV": -3.58, "dipole_D": -4.69, "starts_tried": 10}, {"distance_Å": 1.5, "screening": 0.00242, "electrons": "24 σ, 22 π, 4 δ", "spin": 2, "S²": 2.01, "highest_filled_level_eV": -3.66, "dipole_D": -4.57, "starts_tried": 10}, {"distance_Å": 1.6, "screening": 0.00173, "electrons": "24 σ, 22 π, 4 δ", "spin": 2, "S²": 2.01, "highest_filled_level_eV": -3.74, "dipole_D": -4.38, "starts_tried": 10}, {"distance_Å": 1.8, "screening": 0.000874, "electrons": "24 σ, 22 π, 4 δ", "spin": 2, "S²": 2.01, "highest_filled_level_eV": -3.89, "dipole_D": -3.82, "starts_tried": 10}, {"distance_Å": 2.0, "screening": 0.000428, "electrons": "24 σ, 22 π, 4 δ", "spin": 2, "S²": 2.01, "highest_filled_level_eV": -4.03, "dipole_D": -3.16, "starts_tried": 10}, {"distance_Å": 2.2, "screening": 0.000194, "electrons": "24 σ, 22 π, 4 δ", "spin": 2, "S²": 2.01, "highest_filled_level_eV": -4.17, "dipole_D": -2.51, "starts_tried": 10}, {"distance_Å": 2.4, "screening": 7.43e-05, "electrons": "24 σ, 22 π, 4 δ", "spin": 2, "S²": 2.01, "highest_filled_level_eV": -4.29, "dipole_D": -1.92, "starts_tried": 10}, {"distance_Å": 2.6, "screening": 1.58e-05, "electrons": "24 σ, 22 π, 4 δ", "spin": 2, "S²": 2.01, "highest_filled_level_eV": -4.4, "dipole_D": -1.43, "next_configuration_eV": 0.93, "starts_tried": 10}, {"distance_Å": 2.8, "screening": -1.01e-05, "electrons": "24 σ, 22 π, 4 δ", "spin": 2, "S²": 2.01, "highest_filled_level_eV": -4.48, "dipole_D": -1.04, "next_configuration_eV": 0.6, "starts_tried": 10}]}, "convergence_with_the_basis": [{"distance_Å": 0.35, "r²SCAN_eV": {"double_zeta": 2922.4, "triple_zeta": 2892.2, "quadruple_zeta": 2889.4}, "triple_over_quadruple_in_%": 0.1}, {"distance_Å": 0.7, "r²SCAN_eV": {"double_zeta": 360.1, "triple_zeta": 355.7, "quadruple_zeta": 355.2}, "triple_over_quadruple_in_%": 0.1}, {"distance_Å": 1.3, "r²SCAN_eV": {"double_zeta": 30.46, "triple_zeta": 29.97, "quadruple_zeta": 29.88}, "triple_over_quadruple_in_%": 0.3}, {"distance_Å": 1.8, "r²SCAN_eV": {"double_zeta": 4.156, "triple_zeta": 4.028, "quadruple_zeta": 4.001}, "triple_over_quadruple_in_%": 0.7}], "against_VASP": {"about": "How close VASP's PAW files can come. These are other runs than those above: r²SCAN without spin and with Fermi smearing of 0.3 eV, for the pair and its atoms, so that both codes treat spin and occupations alike. The values are free energies. VASP had its PBE-made files, a cubic box of 11 Å and the stated cutoff. Its error is against PySCF with all electrons, and includes those of its frozen cores, its overlapping spheres, its cutoff and its box, and that of PySCF's basis. The box's reached 3.5% in tests with Cs, at 3 eV. VASP's error is given as a percentage only where the all-electron repulsion is over 3 eV. A null is a run that didn't converge or finish, as VASP's may not where its spheres overlap far.", "values": [{"distance_Å": 0.8, "all_electrons_eV": 224.2, "VASP_eV": {"Ar and Ge at 400 eV": 226.5, "Ar and Ge_d at 400 eV": 252.0, "Ar_GW and Ge_sv_GW at 900 eV": 278.5}, "error_in_%": {"Ar and Ge at 400 eV": 1.0, "Ar and Ge_d at 400 eV": 12.4, "Ar_GW and Ge_sv_GW at 900 eV": 24.2}}, {"distance_Å": 0.9, "all_electrons_eV": 148.2, "VASP_eV": {"Ar and Ge at 400 eV": 165.3, "Ar and Ge_d at 400 eV": 170.4, "Ar_GW and Ge_sv_GW at 900 eV": 168.0}, "error_in_%": {"Ar and Ge at 400 eV": 11.6, "Ar and Ge_d at 400 eV": 15.0, "Ar_GW and Ge_sv_GW at 900 eV": 13.3}}, {"distance_Å": 1.0, "all_electrons_eV": 99.8, "VASP_eV": {"Ar and Ge at 400 eV": 116.1, "Ar and Ge_d at 400 eV": 113.1, "Ar_GW and Ge_sv_GW at 900 eV": 104.6}, "error_in_%": {"Ar and Ge at 400 eV": 16.3, "Ar and Ge_d at 400 eV": 13.3, "Ar_GW and Ge_sv_GW at 900 eV": 4.8}}, {"distance_Å": 1.1, "all_electrons_eV": 67.21, "VASP_eV": {"Ar and Ge at 400 eV": 78.9, "Ar and Ge_d at 400 eV": 73.5, "Ar_GW and Ge_sv_GW at 900 eV": 67.73}, "error_in_%": {"Ar and Ge at 400 eV": 17.4, "Ar and Ge_d at 400 eV": 9.3, "Ar_GW and Ge_sv_GW at 900 eV": 0.8}}, {"distance_Å": 1.2, "all_electrons_eV": 45.02, "VASP_eV": {"Ar and Ge at 400 eV": 52.43, "Ar and Ge_d at 400 eV": 47.28, "Ar_GW and Ge_sv_GW at 900 eV": 45.26}, "error_in_%": {"Ar and Ge at 400 eV": 16.5, "Ar and Ge_d at 400 eV": 5.0, "Ar_GW and Ge_sv_GW at 900 eV": 0.5}}, {"distance_Å": 1.3, "all_electrons_eV": 30.07, "VASP_eV": {"Ar and Ge at 400 eV": 34.48, "Ar and Ge_d at 400 eV": 30.56, "Ar_GW and Ge_sv_GW at 900 eV": 30.7}, "error_in_%": {"Ar and Ge at 400 eV": 14.7, "Ar and Ge_d at 400 eV": 1.6, "Ar_GW and Ge_sv_GW at 900 eV": 2.1}}, {"distance_Å": 1.4, "all_electrons_eV": 20.1, "VASP_eV": {"Ar and Ge at 400 eV": 22.67, "Ar and Ge_d at 400 eV": 20.06, "Ar_GW and Ge_sv_GW at 900 eV": 20.82}, "error_in_%": {"Ar and Ge at 400 eV": 12.8, "Ar and Ge_d at 400 eV": -0.2, "Ar_GW and Ge_sv_GW at 900 eV": 3.6}}, {"distance_Å": 1.5, "all_electrons_eV": 13.48, "VASP_eV": {"Ar and Ge at 400 eV": 14.99, "Ar and Ge_d at 400 eV": 13.39, "Ar_GW and Ge_sv_GW at 900 eV": 14.03}, "error_in_%": {"Ar and Ge at 400 eV": 11.2, "Ar and Ge_d at 400 eV": -0.7, "Ar_GW and Ge_sv_GW at 900 eV": 4.0}}, {"distance_Å": 1.6, "all_electrons_eV": 9.09, "VASP_eV": {"Ar and Ge at 400 eV": 9.978, "Ar and Ge_d at 400 eV": 9.052, "Ar_GW and Ge_sv_GW at 900 eV": 9.394}, "error_in_%": {"Ar and Ge at 400 eV": 9.8, "Ar and Ge_d at 400 eV": -0.4, "Ar_GW and Ge_sv_GW at 900 eV": 3.3}}, {"distance_Å": 1.8, "all_electrons_eV": 4.202, "VASP_eV": {"Ar and Ge at 400 eV": 4.472, "Ar and Ge_d at 400 eV": 4.216, "Ar_GW and Ge_sv_GW at 900 eV": 4.258}, "error_in_%": {"Ar and Ge at 400 eV": 6.4, "Ar and Ge_d at 400 eV": 0.3, "Ar_GW and Ge_sv_GW at 900 eV": 1.3}}, {"distance_Å": 2.0, "all_electrons_eV": 1.984, "VASP_eV": {"Ar and Ge at 400 eV": 2.046, "Ar and Ge_d at 400 eV": 1.992, "Ar_GW and Ge_sv_GW at 900 eV": 2.001}}]}, "run_times": ["a free atom's levels in PySCF, in r²SCAN and then Hartree–Fock, to choose its frozen core, 2 runs (1 atoms): 3 s each on 16 vCPUs (AMD EPYC).", "all-electron runs of a free atom in PySCF: a search of its configurations in r²SCAN, and then LDA, PBE0, ωB97M-V, Hartree–Fock, MP2 and CCSD(T), 2 runs (1 atoms): 6 to 18 s each on 16 vCPUs (AMD EPYC, Intel Xeon).", "all-electron runs of the pair at each distance in PySCF: a search of its configurations in r²SCAN, and then LDA, PBE0, ωB97M-V, Hartree–Fock, MP2 and CCSD(T) (2 atoms): 1,106 s on 32 vCPUs (AMD EPYC).", "a search of the pair's configurations, in all-electron Hartree–Fock in PySCF (2 atoms): 209 s on 16 vCPUs (AMD EPYC).", "all-electron r²SCAN single points without spin in PySCF, of the pair and its atoms (2 atoms): 68 s on 16 vCPUs (Intel Xeon)."]}